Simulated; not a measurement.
{"formula": "BaMn(CO3)F2", "space_group": "P6_3/m", "property": "infrared spectrum", "method": {"name": "r²SCAN+U (U = 1.7 eV on Mn), from the harmonic vibrations at Γ and the Born charges, with those charges from Berry phases, and with the electronic permittivity in HSE06", "program": "dft", "known_error": "In our tests of r²SCAN on 200 measured infrared and Raman lines of 41 crystals, half of the frequencies were within 1.6% and nine in ten within 7%, soft ones worst, but no intensity was compared with a measurement; none of those tests was on a magnet."}, "notes": ["In our tests HSE06's electronic permittivity was 5% below the measured one in MnO, and 7 to 25% below PBEsol+U's in four oxides.", "By symmetry, the optical modes are 3Ag + 2E1g + 5E2g, seen in Raman spectra alone; 4Au + 5E1u, seen in infrared spectra alone; and 4Bg + 4Bu + 3E2u, seen in neither.", "The magnetic order has less symmetry than the atoms, and the modes are averaged over its domains, so any splitting that it causes is left out.", "The lines are at their harmonic, transverse frequencies. Stability away from Γ wasn't calculated. Intensities are areas, averaged over directions and for a mole of the formula as it's written. A relative one has the largest as 100, and is null where symmetry forbids the line. Brackets give the direction of the field that is absorbed. Only the main shares of the kinetic energy are given. A line with no motion named may still stretch bonds.", "The remaining notes are on the crystal's structure and ground state.", "In our tests on oxides of divalent Mn or Ni, the gap in r²SCAN with a U was mostly too narrow, by up to 1.8 eV.", "r²SCAN+U can choose the wrong magnetic order, or give one to a crystal that really has none."], "values": {"infrared_active_lines": 9, "strongest_line_cm-1": 1461, "its_intensity_km_per_mol": 2765, "total_intensity_km_per_mol": 4235, "highest_polar_longitudinal_frequency_cm-1": 1543, "lines": [{"frequency_cm-1": 68, "symmetry": "E2u", "relative_intensity": null, "raman_active": false, "kinetic_energy": "Ba 97%"}, {"frequency_cm-1": 91, "symmetry": "E2g", "relative_intensity": null, "raman_active": true, "kinetic_energy": "Mn 53%, O 36%"}, {"frequency_cm-1": 99, "symmetry": "E1u (⊥ c)", "relative_intensity": 10, "raman_active": false, "kinetic_energy": "Ba 52%, F 20%"}, {"frequency_cm-1": 116, "symmetry": "E2u", "relative_intensity": null, "raman_active": false, "kinetic_energy": "F 86%"}, {"frequency_cm-1": 119, "symmetry": "Bg", "relative_intensity": null, "raman_active": false, "kinetic_energy": "Mn 53%, F 29%"}, {"frequency_cm-1": 121, "symmetry": "Bu", "relative_intensity": null, "raman_active": false, "kinetic_energy": "Ba 95%"}, {"frequency_cm-1": 124, "symmetry": "Au (∥ c)", "relative_intensity": 4, "raman_active": false, "kinetic_energy": "Ba 52%, O 22%"}, {"frequency_cm-1": 139, "symmetry": "E1u (⊥ c)", "relative_intensity": 8, "raman_active": false, "kinetic_energy": "F 66%, Mn 24%"}, {"frequency_cm-1": 174, "symmetry": "E1g", "relative_intensity": null, "raman_active": true, "kinetic_energy": "O 54%, F 46%"}, {"frequency_cm-1": 202, "symmetry": "Au (∥ c)", "relative_intensity": 1, "raman_active": false, "kinetic_energy": "O 39%, Mn 36%"}, {"frequency_cm-1": 207, "symmetry": "E2u", "relative_intensity": null, "raman_active": false, "kinetic_energy": "O 90%", "motion": "turns CO₃ groups"}, {"frequency_cm-1": 211, "symmetry": "E2g", "relative_intensity": null, "raman_active": true, "kinetic_energy": "F 95%"}, {"frequency_cm-1": 217, "symmetry": "Bg", "relative_intensity": null, "raman_active": false, "kinetic_energy": "O 61%, C 19%", "motion": "shifts CO₃ groups"}, {"frequency_cm-1": 218, "symmetry": "Ag", "relative_intensity": null, "raman_active": true, "kinetic_energy": "O 89%", "motion": "turns CO₃ groups"}, {"frequency_cm-1": 224, "symmetry": "Bu", "relative_intensity": null, "raman_active": false, "kinetic_energy": "O 93%", "motion": "turns CO₃ groups"}, {"frequency_cm-1": 239, "symmetry": "E1g", "relative_intensity": null, "raman_active": true, "kinetic_energy": "F 54%, O 46%"}, {"frequency_cm-1": 243, "symmetry": "E1u (⊥ c)", "relative_intensity": 15, "raman_active": false, "kinetic_energy": "O 45%, Mn 44%", "motion": "stretches Mn–O"}, {"frequency_cm-1": 243, "symmetry": "E2g", "relative_intensity": null, "raman_active": true, "kinetic_energy": "O 45%, Mn 43%", "motion": "stretches Mn–O"}, {"frequency_cm-1": 363, "symmetry": "Ag", "relative_intensity": null, "raman_active": true, "kinetic_energy": "F 89%", "motion": "stretches Mn–F"}, {"frequency_cm-1": 387, "symmetry": "Au (∥ c)", "relative_intensity": 10, "raman_active": false, "kinetic_energy": "F 65%, Mn 34%", "motion": "stretches Mn–F"}, {"frequency_cm-1": 394, "symmetry": "Bu", "relative_intensity": null, "raman_active": false, "kinetic_energy": "F 92%", "motion": "stretches Mn–F"}, {"frequency_cm-1": 424, "symmetry": "Bg", "relative_intensity": null, "raman_active": false, "kinetic_energy": "F 59%, Mn 39%", "motion": "stretches Mn–F"}, {"frequency_cm-1": 725, "symmetry": "E1u (⊥ c)", "relative_intensity": 2, "raman_active": false, "kinetic_energy": "O 93%", "motion": "bends CO₃ groups"}, {"frequency_cm-1": 725, "symmetry": "E2g", "relative_intensity": null, "raman_active": true, "kinetic_energy": "O 93%", "motion": "bends CO₃ groups"}, {"frequency_cm-1": 843, "symmetry": "Au (∥ c)", "relative_intensity": 3, "raman_active": false, "kinetic_energy": "C 77%, O 22%", "motion": "bends CO₃ groups"}, {"frequency_cm-1": 853, "symmetry": "Bg", "relative_intensity": null, "raman_active": false, "kinetic_energy": "C 76%, O 24%", "motion": "bends CO₃ groups"}, {"frequency_cm-1": 1099, "symmetry": "Bu", "relative_intensity": null, "raman_active": false, "kinetic_energy": "O 100%", "motion": "stretches C–O symmetrically"}, {"frequency_cm-1": 1100, "symmetry": "Ag", "relative_intensity": null, "raman_active": true, "kinetic_energy": "O 100%", "motion": "stretches C–O symmetrically"}, {"frequency_cm-1": 1461, "symmetry": "E1u (⊥ c)", "relative_intensity": 100, "raman_active": false, "kinetic_energy": "C 74%, O 26%", "motion": "stretches C–O antisymmetrically"}, {"frequency_cm-1": 1464, "symmetry": "E2g", "relative_intensity": null, "raman_active": true, "kinetic_energy": "C 74%, O 26%", "motion": "stretches C–O antisymmetrically"}]}, "structure": {"cell": {"a": 4.916, "c": 9.856}, "sites": [["Ba", "2b", 0, 0, 0], ["Mn", "2c", "1/3", "2/3", 0.25], ["C", "2d", "2/3", "1/3", 0.25], ["O", "6h", 0.373, 0.128, 0.25], ["F", "4f", "1/3", "2/3", 0.042]], "relaxed_in": "r²SCAN+U (U = 1.7 eV on Mn)", "starting_structure": "a measured one from the Crystallography Open Database"}, "ground_state": {"method": "r²SCAN+U", "program": "dft", "energy_above_hull_meV_per_atom": 7, "magnetic_order": "antiferromagnetic"}, "notes_on_the_results": {"notes": ["The Born charges, as means over directions and each element's atoms, are 2.76 for Ba, 2.33 for Mn, 2.26 for C, −1.61 for O and −1.25 for F."]}, "run_times": {"this_property": ["r²SCAN+U finite-difference Γ-point phonons with their ground state (32 atoms, 24 k-points, spin-polarised): 30 min on 16 vCPUs (AMD EPYC).", "r²SCAN+U single point with Berry-phase polarisation, 30 runs (32 atoms, 45 k-points, spin-polarised): 75 s to 3.1 min each on 16 vCPUs, summing to 65 min.", "HSE06 single point (32 atoms, 12 k-points, spin-polarised): 23 s on 16 vCPUs (AMD EPYC).", "HSE06 DFPT permittivity and Born charges with their ground state (32 atoms, 12 k-points, spin-polarised): 14 min on 32 vCPUs (AMD EPYC).", "Together these used 33 vCPU-hours."]}}